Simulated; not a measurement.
{"material": "amorphous SiO₂/largely crystalline HfO₂ with an oxide layer of 75% Mo and 25% In", "family": "dipole layers between amorphous silica and largely crystalline hafnia", "design": {"dopant": "Mo", "codopant": "In", "share": 25}, "added_cations_1e14_per_cm2": {"In": 1.81, "Mo": 5.44}, "method": "Learned potentials made this structure. NEP89 quenched the two films, and PET-MAD relaxed them, and then, with every mass set to 25 u, melted the middle of the stack at 5000 K, held it at 3200 K for 4.5 ps, cooled it to 1400 K in 9 ps and then to 100 K, and relaxed it. r²SCAN at 500 eV (PAW, Γ point, dipole correction) then relaxed it for up to 12 steps, towards 0.12 eV/Å. Atoms tagged 0 stayed where the potentials put them, and those tagged 2 moved as one body. The undoped stacks' and crystalline oxides' values were calculated beforehand in the DFT code, with the same PAW files. A threshold shift is the vacuum step of a blank, which is the same stack with a layer of HfO₂, less this stack's.", "check_against_measurements": "This method missed its check: for six elements, differences between mean shifts were 0.32 V off, where 0.25 was allowed and predicting no change gives 0.44. That supports a large change's direction, and not its size. The other quantities are unchecked. No measured shift was compared for In. No measured shift was compared for Mo.", "limits": "There is no silicon channel, gate metal or fixed charge, and the layer was put at the interface by hand. The potentials have no explicit long-range electrostatics. PET-MAD's energies favour large dipoles more than r²SCAN's do, so it probably exaggerates differences between layers. The slab's free faces can set its gap. The melt's height is fixed by an assumed volume for each oxide, which the added thickness mostly repeats.", "note": "This is one small glass. Its step scatters from glass to glass by 0.6 to 1.2 V, depending on the layer, so only the mean of many is a prediction. A state's shares are as the DFT code divides it among the atoms, and another division would give other shares.", "zero_of_the_shifts": "The blank only adds HfO₂ to HfO₂, which should shift nothing, yet its vacuum step lies 0.26 ± 0.05 V from that of the stack with no layer, for an unknown cause. So the zero of these shifts is unsure by about that much, and those from the blank were mostly more negative than the measured ones.", "threshold_shift_of_all_cells_V": {"mean": -0.289, "standard_error": 0.073, "cells": 125, "mean_from_the_stack_with_no_layer": -0.028}, "r2SCAN": {"vacuum_step_hafnia_less_silica_eV": -1.541, "slab_gap_eV": 2.18, "highest_filled_state_shares": {"Si": 0.0, "O": 0.94, "Hf": 0.06, "In": 0.0, "Mo": 0.0}, "lowest_empty_state_shares": {"Si": 0.0, "O": 0.38, "Hf": 0.04, "In": 0.0, "Mo": 0.58}, "threshold_shift_V": 0.38, "largest_force_left_eV_per_angstrom": 0.336, "dopants": {"In": {"effective_coordination_number": 4.3, "oxygen_bond_angstrom": 2.093, "share_of_its_oxygens_on_Si": 0.25, "share_of_its_oxygens_on_Hf": 0.62}, "Mo": {"effective_coordination_number": 4.28, "oxygen_bond_angstrom": 1.81, "share_of_its_oxygens_on_Si": 0.11, "share_of_its_oxygens_on_Hf": 0.64}}, "Si_O_Si_bridges": 45, "oxygens_on_one_Si": 6, "O_O_bonds": 0}, "structure_from_the_learned_potentials": {"cell_angstrom": [10.5, 10.5, 31.0], "elements": "Si Si O O Si O Si O Si Si O O O O O O Si O O Si O O Si O O O O O Si O O O O Si O O Si Si O O Si O Si Si O O Si Si O O O O O O Si O O O O O O O Si O O Si O Si Si O O Si O O O O O O Hf O Hf O O O Hf O O O O O O O Hf O O Hf O O O Hf O Hf Hf Hf Hf O Hf O Hf Hf O Hf O O O O O Hf O O Hf Hf O O Hf Hf O O O O O O O O O Hf Hf O O O Hf O Hf Hf O O In O In Mo Mo O O O O O O O O O O O Mo O O O Mo O O Mo Mo O O", "tags": "01010000111000011101111001001111111001100001110001010110001110011110111022211112211121111122122211112122122121122121211221212111121112221121111211111111111111111111111111111", "positions_angstrom": [[4.026, 0.804, 6.438], [8.637, 4.477, 13.754], [7.85, 9.579, 5.592], [7.811, 6.319, 10.43], [6.425, 9.243, 6.35], [7.815, 1.216, 8.806], [9.622, 6.257, 6.268], [5.628, 2.714, 9.086], [4.684, 8.334, 11.968], [2.676, 2.662, 10.934], [1.674, 5.655, 11.842], [0.784, 2.546, 5.747], [5.471, 4.987, 5.799], [0.204, 5.222, 5.567], [9.85, 6.064, 7.886], [6.0, 7.38, 12.129], [7.087, 2.383, 9.646], [1.828, 10.071, 9.969], [6.724, 6.075, 7.86], [7.071, 5.386, 9.341], [10.432, 4.577, 10.141], [3.506, 3.955, 10.459], [0.573, 4.474, 11.65], [9.876, 7.841, 5.92], [8.093, 5.905, 5.758], [5.323, 9.791, 11.422], [2.8, 4.302, 5.687], [1.184, 4.244, 7.76], [7.504, 6.796, 11.978], [6.792, 1.697, 11.093], [1.602, 6.372, 9.35], [2.277, 1.998, 9.531], [4.672, 5.973, 15.079], [4.68, 4.023, 9.372], [5.604, 5.181, 9.982], [3.598, 0.368, 7.972], [8.024, 10.09, 8.716], [2.078, 6.893, 10.848], [7.72, 5.654, 13.112], [4.524, 2.376, 6.282], [1.084, 0.961, 6.051], [5.212, 10.276, 5.966], [9.383, 9.387, 6.162], [8.703, 9.434, 11.666], [9.954, 4.398, 12.795], [3.648, 1.805, 11.893], [1.238, 4.073, 6.148], [2.177, 0.593, 8.76], [4.113, 4.438, 7.939], [5.636, 1.124, 13.359], [6.049, 7.687, 5.951], [3.609, 7.503, 10.984], [2.629, 0.649, 5.57], [8.113, 9.425, 10.155], [6.32, 0.449, 12.047], [6.734, 9.429, 7.952], [9.28, 9.691, 7.767], [1.032, 0.646, 7.638], [7.792, 3.869, 9.417], [1.365, 3.064, 11.769], [1.106, 8.073, 11.369], [10.432, 10.447, 5.469], [4.257, 4.004, 6.382], [7.693, 10.29, 12.59], [9.955, 2.166, 16.002], [1.174, 9.677, 11.422], [10.134, 10.158, 11.579], [0.467, 5.274, 8.78], [4.372, 2.124, 13.307], [8.653, 7.925, 12.227], [1.914, 10.261, 12.742], [6.55, 6.152, 6.265], [5.482, 9.735, 24.719], [7.947, 8.316, 23.376], [2.932, 9.859, 24.832], [3.613, 10.041, 20.416], [5.652, 5.108, 19.104], [0.174, 1.16, 22.85], [7.782, 2.731, 19.205], [10.455, 9.887, 24.875], [9.783, 1.312, 24.522], [6.566, 0.978, 19.02], [0.249, 8.078, 22.852], [4.072, 6.353, 21.075], [9.55, 4.65, 24.389], [1.223, 10.116, 21.229], [1.647, 8.278, 14.878], [9.113, 7.029, 18.537], [3.73, 2.702, 21.108], [0.161, 4.811, 22.742], [3.043, 6.516, 24.76], [7.972, 4.464, 23.205], [4.679, 4.48, 20.833], [0.547, 2.975, 24.669], [8.416, 6.342, 24.85], [6.703, 9.92, 23.149], [3.899, 8.671, 13.336], [0.313, 4.968, 17.658], [5.462, 4.841, 22.723], [9.338, 4.961, 21.068], [5.511, 1.26, 22.913], [2.409, 2.614, 19.472], [4.186, 8.199, 24.27], [1.876, 2.971, 23.143], [10.172, 1.231, 20.755], [2.699, 8.226, 22.856], [1.588, 9.922, 23.226], [0.496, 5.892, 20.405], [4.238, 1.012, 24.523], [5.135, 1.191, 20.525], [8.517, 4.674, 19.248], [9.609, 7.991, 24.427], [0.356, 6.402, 24.731], [5.732, 8.874, 17.262], [2.777, 4.764, 22.916], [6.195, 2.988, 20.548], [5.764, 1.703, 25.531], [8.682, 5.277, 17.268], [8.92, 10.128, 21.159], [8.634, 2.922, 25.231], [6.912, 6.291, 23.333], [8.718, 8.461, 20.194], [8.022, 0.832, 23.801], [7.705, 3.432, 17.256], [4.306, 4.9, 24.424], [3.632, 1.27, 16.562], [7.876, 0.073, 16.137], [2.392, 10.018, 17.939], [8.193, 6.623, 21.401], [3.463, 2.976, 24.594], [9.329, 1.516, 18.764], [6.846, 6.226, 16.962], [1.286, 7.415, 17.363], [5.535, 6.728, 24.707], [2.716, 1.108, 23.002], [1.67, 6.426, 23.162], [1.703, 6.006, 18.871], [5.458, 8.016, 22.667], [5.995, 4.255, 25.211], [1.156, 2.77, 21.112], [0.431, 0.974, 17.228], [8.941, 2.87, 21.005], [4.562, 8.252, 20.871], [6.824, 2.769, 24.291], [3.98, 1.582, 18.78], [7.96, 9.353, 18.6], [0.682, 3.829, 15.909], [3.478, 1.956, 14.628], [7.809, 2.115, 15.612], [6.734, 10.263, 17.476], [3.981, 4.446, 14.982], [3.905, 9.918, 15.648], [10.127, 9.681, 16.754], [9.257, 4.731, 15.278], [4.751, 3.726, 13.415], [2.558, 7.828, 19.761], [9.312, 7.114, 16.034], [5.978, 7.725, 19.547], [2.182, 4.679, 14.878], [3.878, 6.6, 17.733], [0.112, 8.848, 19.331], [7.778, 3.12, 13.881], [2.575, 9.611, 14.458], [2.944, 4.542, 19.353], [4.361, 3.565, 16.456], [5.676, 1.139, 16.632], [1.916, 9.531, 19.567], [6.027, 9.917, 21.216], [1.672, 0.428, 15.613], [5.556, 6.599, 18.144], [10.126, 8.002, 17.273], [1.916, 2.479, 17.313], [1.11, 0.986, 19.267]]}, "structure_after_r2SCAN": {"cell_angstrom": [10.5, 10.5, 31.0], "elements": "Si Si O O Si O Si O Si Si O O O O O O Si O O Si O O Si O O O O O Si O O O O Si O O Si Si O O Si O Si Si O O Si Si O O O O O O Si O O O O O O O Si O O Si O Si Si O O Si O O O O O O Hf O Hf O O O Hf O O O O O O O Hf O O Hf O O O Hf O Hf Hf Hf Hf O Hf O Hf Hf O Hf O O O O O Hf O O Hf Hf O O Hf Hf O O O O O O O O O Hf Hf O O O Hf O Hf Hf O O In O In Mo Mo O O O O O O O O O O O Mo O O O Mo O O Mo Mo O O", "tags": "01010000111000011101111001001111111001100001110001010110001110011110111022211112211121111122122211112122122121122121211221212111121112221121111211111111111111111111111111111", "positions_angstrom": [[4.026, 0.804, 6.438], [8.632, 4.462, 13.516], [7.85, 9.579, 5.592], [7.858, 6.342, 10.356], [6.425, 9.243, 6.35], [7.815, 1.216, 8.806], [9.622, 6.257, 6.268], [5.628, 2.714, 9.086], [4.691, 8.328, 11.821], [2.717, 2.63, 10.963], [1.808, 5.664, 11.759], [0.784, 2.546, 5.747], [5.471, 4.987, 5.799], [0.204, 5.222, 5.567], [9.85, 6.064, 7.886], [6.01, 7.401, 11.988], [7.089, 2.386, 9.635], [1.824, 9.991, 9.882], [6.724, 6.075, 7.86], [7.087, 5.381, 9.316], [10.488, 4.565, 10.142], [3.542, 3.913, 10.465], [0.68, 4.508, 11.626], [9.876, 7.841, 5.92], [8.093, 5.905, 5.758], [5.318, 9.826, 11.411], [2.8, 4.302, 5.687], [1.184, 4.244, 7.76], [7.513, 6.819, 11.883], [6.767, 1.697, 11.074], [1.618, 6.377, 9.271], [2.246, 1.958, 9.593], [4.375, 6.157, 14.768], [4.696, 4.025, 9.366], [5.629, 5.175, 9.979], [3.598, 0.368, 7.972], [8.024, 10.09, 8.716], [2.118, 6.903, 10.742], [7.679, 5.651, 12.984], [4.524, 2.376, 6.282], [1.084, 0.961, 6.051], [5.212, 10.276, 5.966], [9.383, 9.387, 6.162], [8.688, 9.442, 11.646], [10.033, 4.552, 12.73], [3.681, 1.744, 11.903], [1.238, 4.073, 6.148], [2.177, 0.593, 8.76], [4.113, 4.438, 7.939], [5.687, 1.141, 13.393], [6.049, 7.687, 5.951], [3.632, 7.556, 10.794], [2.629, 0.649, 5.57], [8.058, 9.424, 10.158], [6.322, 0.467, 12.032], [6.734, 9.429, 7.952], [9.28, 9.691, 7.767], [1.032, 0.646, 7.638], [7.804, 3.865, 9.408], [1.432, 3.086, 11.815], [1.083, 8.021, 11.282], [10.432, 10.447, 5.469], [4.257, 4.004, 6.382], [7.705, 10.322, 12.585], [9.831, 1.935, 15.596], [1.139, 9.622, 11.307], [10.121, 10.146, 11.5], [0.467, 5.274, 8.78], [4.353, 2.079, 13.343], [8.647, 7.939, 12.212], [1.912, 10.198, 12.6], [6.55, 6.152, 6.265], [5.11, 9.407, 24.36], [7.575, 7.988, 23.018], [2.56, 9.53, 24.474], [3.315, 9.749, 20.045], [5.504, 5.024, 18.85], [-0.219, 0.833, 22.48], [7.495, 2.383, 18.786], [10.083, 9.558, 24.517], [9.411, 0.984, 24.164], [6.361, 0.494, 18.67], [-0.119, 7.75, 22.513], [3.858, 6.09, 20.673], [9.178, 4.321, 24.031], [0.885, 9.81, 20.887], [1.441, 7.963, 14.504], [8.714, 6.687, 18.37], [3.43, 2.4, 20.75], [-0.214, 4.455, 22.406], [2.671, 6.188, 24.401], [7.6, 4.136, 22.847], [4.381, 4.213, 20.4], [0.175, 2.647, 24.31], [8.044, 6.013, 24.492], [6.331, 9.592, 22.791], [3.845, 8.545, 13.175], [0.016, 4.598, 17.452], [5.09, 4.484, 22.348], [8.951, 4.603, 20.763], [5.139, 0.932, 22.555], [2.083, 2.351, 19.17], [3.814, 7.87, 23.912], [1.504, 2.643, 22.785], [9.818, 0.839, 20.394], [2.327, 7.897, 22.498], [1.216, 9.594, 22.867], [0.136, 5.582, 20.171], [3.866, 0.684, 24.164], [4.793, 0.871, 20.16], [8.225, 4.283, 18.915], [9.237, 7.663, 24.069], [-0.016, 6.073, 24.373], [5.633, 8.501, 16.898], [2.405, 4.435, 22.557], [5.838, 2.668, 20.002], [5.392, 1.374, 25.172], [8.411, 4.997, 16.999], [8.532, 9.764, 20.688], [8.262, 2.593, 24.873], [6.54, 5.962, 22.974], [8.001, 8.105, 19.763], [7.65, 0.503, 23.443], [7.468, 3.1, 16.839], [3.934, 4.571, 24.066], [3.232, 0.832, 16.366], [7.619, -0.022, 15.726], [2.023, 9.74, 17.579], [7.753, 6.214, 21.089], [3.091, 2.648, 24.235], [9.045, 1.166, 18.34], [6.536, 5.827, 16.551], [0.675, 7.108, 17.154], [5.163, 6.4, 24.348], [2.344, 0.779, 22.643], [1.298, 6.098, 22.803], [1.273, 5.744, 18.619], [5.075, 7.753, 22.31], [5.623, 3.926, 24.852], [0.808, 2.483, 20.771], [0.113, 0.701, 16.908], [8.573, 2.474, 20.632], [4.276, 7.984, 20.477], [6.452, 2.441, 23.933], [3.679, 1.29, 18.438], [7.967, 8.971, 17.936], [0.556, 3.61, 15.648], [3.428, 1.838, 14.62], [7.792, 1.951, 15.062], [6.462, 10.044, 17.021], [3.824, 4.568, 14.822], [3.63, 9.511, 15.547], [9.917, 9.43, 16.224], [9.118, 4.542, 15.092], [4.721, 3.668, 13.406], [2.19, 7.53, 19.477], [8.772, 6.929, 15.816], [5.924, 7.57, 19.288], [2.001, 4.585, 14.673], [3.723, 6.54, 17.492], [-0.212, 8.649, 18.97], [7.863, 3.063, 13.406], [2.41, 9.297, 14.228], [2.62, 4.299, 19.035], [4.276, 3.906, 16.341], [5.289, 0.741, 16.378], [1.514, 9.215, 19.207], [5.748, 9.617, 20.85], [1.479, 0.18, 15.279], [5.406, 6.444, 17.774], [9.566, 7.889, 17.008], [1.647, 2.201, 17.023], [0.818, 0.716, 18.949]]}, "run_times": ["melt and quench of 2 cells with the learned potential PET-MAD, 64 runs (173 atoms): 3,303 to 6,552 s each on 4 vCPUs (AMD EPYC).", "r²SCAN relaxation, 128 runs (173 atoms): 122 to 1,024 s each on 16 vCPUs (AMD EPYC, Intel Xeon).", "HSE06 single point, 3 runs (173 atoms): 577 to 1,211 s each on 16 vCPUs (AMD EPYC, Intel Xeon)."]}